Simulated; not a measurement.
{"material": "amorphous Al₁O₀.₆N₀.₆ on monolayer MoTe₂", "family": "amorphous insulators on monolayer channels", "design": {"channel": "MoTe2", "host": "Al", "guest": "Al", "share": 0.5, "nitrogen": 0.5}, "what": "one periodic stack of amorphous Al₁O₀.₆N₀.₆ and monolayer MoTe₂, with two interfaces", "formula": "Al84Mo12H8N52O52Te24", "method": "A stack is periodic, with one perfect trigonal prismatic sheet of 12 formula units between the two faces of a film of the insulator. The film was melted and quenched alone by the learned potential PET-MAD, with every mass set to 25 u, and four hydrogens on each face, which extra anions balance (two H₂O in an oxide). Restraints kept it within 21 Å, the anions apart, and each hydrogen on an anion near its face. That potential, with D3's dispersion, laid the sheet on the film and set the stack's height. Then r²SCAN+rVV10 relaxed its atoms for up to about eight steps at Γ, and r²SCAN at one other k-point lined up the sheet and the film's middle by the potentials at their atoms. The insulator's edges are medians over 6 cells of the glass alone, which PET-MAD quenched and r²SCAN relaxed. They are from PBE0 with 1/ε∞ of exact exchange, in one snapshot of PET-MAD's zero-point and 300 K vibrations. The sheet is cut from the 2H crystal, as r²SCAN+rVV10 relaxes that. Its edges are the free sheet's in HSE06, each moved as spin–orbit coupling moves r²SCAN's. The code is our DFT code, but for the crystal, the spin–orbit shifts and the glass's ε∞, which are VASP's.", "check_against_measurements": {"summary": "This method failed its check, against 20 barriers for holes by photoemission on MoS₂ and WS₂ of one or more layers. A change of insulator was 1.31 eV off (root mean square), where 0.5 was allowed and predicting no change gives 1.28. The values were 1.0 eV off, and the worst, one each of TiO₂ and ZnO, 2.5 eV. Three changes of channel on silica were 0.95 eV off, against 0.57. Six conduction edges by internal photoemission were from 0.4 eV too low to 1.4 eV too high. These figures are from before hydrogen was tethered to the anions in the melt. The channel's gap, which the barrier for electrons subtracts, is unchecked, as are the density, the permittivity and the bonds.", "properties": {}}, "caveats": ["The barriers rest on the dipoles of the film's faces, which the potential and the assumed amount of hydrogen set, and the standard errors leave that out. The potential feels no long-range field, and nothing keeps a film unpolarised. So a stack's barriers are for the film's middle, between faces whose own can differ by 2 eV. An insulator that is grown on a sheet may meet it quite differently, and its screening of the sheet's gap isn't included.", "A stack has a gap if r²SCAN gives it over 0.3 eV at its one k-point. The others are averaged in, and the mean is unsound if they are the majority.", "By our own rule, a cell is partly crystallised if its cations' strongest Bragg peak is over half a perfect crystal's. Glassy ones have 0.15 to 0.4 of it, and some lie between.", "The hybrid's gaps of these glasses can miss those of real films by about 2 eV either way. Silica's is 9.9 eV against a measured 8.9 (Afanas'ev and Stesmans, 2000).", "The quick quench leaves defects in some films, such as molecules of water, or silicon with under four anions."], "this_stack": {"electron_barrier_ev": 0.841, "hole_barrier_ev": 2.482, "r2scan_gap_at_one_k_point_ev": 1.513}, "mean_of_all_stacks": {"electron_barrier_ev": 1.166, "hole_barrier_ev": 2.157, "percent_with_a_gap": 100.0}, "partly_crystallised": false, "strongest_bragg_peak_of_the_cations": 0.116, "closest_pair_across_without_hydrogen": {"atoms": "Te–O", "angstrom": 3.09}, "hydrogens_on_no_anion": 0, "oxygens_with_two_or_more_hydrogens": 0, "quench_ps": 14.7, "structure_from_learned_potential": {"lattice_angstrom": [[12.271, 0.0, 0.0], [-6.135, 10.627, 0.0], [0.0, 0.0, 26.56]], "sites_fractional": [["Mo", 0.1825, 0.6751, 0.0585], ["Te", 0.8506, 0.3435, 0.9911], ["Te", 0.8484, 0.342, 0.1263], ["Mo", 0.3519, 0.008, 0.0586], ["Te", 0.0158, 0.674, 0.9902], ["Te", 0.0153, 0.6763, 0.1257], ["Mo", 0.182, 0.1737, 0.0569], ["Te", 0.8479, 0.8395, 0.99], ["Te", 0.8513, 0.8429, 0.1247], ["Mo", 0.3472, 0.5077, 0.0581], ["Te", 0.0156, 0.1794, 0.9908], ["Te", 0.016, 0.174, 0.1253], ["Mo", 0.5159, 0.8431, 0.0576], ["Te", 0.1822, 0.5088, 0.9903], ["Te", 0.1828, 0.51, 0.1271], ["Mo", 0.5154, 0.3412, 0.0574], ["Te", 0.188, 0.0073, 0.9909], ["Te", 0.1832, 0.0084, 0.1255], ["Mo", 0.6826, 0.6749, 0.0583], ["Te", 0.3486, 0.3417, 0.9894], ["Te", 0.3463, 0.339, 0.1237], ["Mo", 0.8497, 0.0084, 0.0573], ["Te", 0.5144, 0.6739, 0.9909], ["Te", 0.5157, 0.6767, 0.1245], ["Mo", 0.6841, 0.1752, 0.0574], ["Te", 0.3484, 0.8406, 0.99], ["Te", 0.3501, 0.8411, 0.1262], ["Mo", 0.8484, 0.5092, 0.0586], ["Te", 0.5164, 0.1743, 0.9899], ["Te", 0.5197, 0.1757, 0.125], ["Mo", 0.0171, 0.8419, 0.0575], ["Te", 0.682, 0.5086, 0.9903], ["Te", 0.6801, 0.5079, 0.1264], ["Mo", 0.0171, 0.3441, 0.0592], ["Te", 0.6828, 0.008, 0.9896], ["Te", 0.684, 0.0088, 0.1251], ["Al", 0.5189, 0.8516, 0.7549], ["O", 0.5939, 0.9282, 0.4108], ["N", 0.7516, 0.3331, 0.4982], ["Al", 0.6537, 0.1252, 0.6242], ["Al", 0.6705, 0.6343, 0.8264], ["N", 0.4302, 0.0016, 0.2522], ["O", 0.2072, 0.6407, 0.8566], ["N", 0.7453, 0.5893, 0.452], ["O", 0.0915, 0.6517, 0.6055], ["N", 0.9733, 0.207, 0.6227], ["Al", 0.9579, 0.6473, 0.2895], ["Al", 0.3437, 0.9594, 0.459], ["N", 0.4671, 0.4639, 0.5671], ["Al", 0.0943, 0.9504, 0.6643], ["N", 0.3606, 0.3608, 0.3075], ["N", 0.9343, 0.3317, 0.7467], ["Al", 0.1232, 0.8761, 0.394], ["Al", 0.7924, 0.2453, 0.2949], ["O", 0.7244, 0.5131, 0.5668], ["N", 0.415, 0.1298, 0.3282], ["Al", 0.4633, 0.7515, 0.6487], ["N", 0.4851, 0.6351, 0.3022], ["N", 0.217, 0.94, 0.5587], ["Al", 0.6202, 0.6859, 0.7058], ["Al", 0.9269, 0.2563, 0.6862], ["Al", 0.8525, 0.4177, 0.7533], ["Al", 0.4984, 0.7869, 0.2916], ["Al", 0.1517, 0.9443, 0.7777], ["N", 0.1987, 0.9764, 0.4515], ["Al", 0.1215, 0.6564, 0.442], ["O", 0.0458, 0.2035, 0.7156], ["N", 0.9581, 0.7888, 0.2781], ["N", 0.5905, 0.8292, 0.6956], ["O", 0.2451, 0.5756, 0.2846], ["Al", 0.1503, 0.4662, 0.5157], ["O", 0.02, 0.1972, 0.811], ["Al", 0.3559, 0.951, 0.3243], ["O", 0.2386, 0.4745, 0.4605], ["O", 0.5847, 0.1825, 0.4106], ["O", 0.3147, 0.2149, 0.3921], ["O", 0.1365, 0.3645, 0.251], ["Al", 0.2251, 0.7865, 0.8491], ["O", 0.3742, 0.9357, 0.3976], ["Al", 0.8032, 0.6428, 0.5179], ["N", 0.4254, 0.2333, 0.236], ["N", 0.0977, 0.8157, 0.8289], ["Al", 0.6562, 0.0881, 0.405], ["N", 0.486, 0.058, 0.4988], ["O", 0.8976, 0.5304, 0.7986], ["N", 0.8284, 0.9271, 0.3117], ["O", 0.8447, 0.9576, 0.7321], ["N", 0.5447, 0.3891, 0.6596], ["N", 0.2672, 0.3607, 0.6531], ["O", 0.93, 0.7514, 0.7412], ["Al", 0.7533, 0.0162, 0.2957], ["Al", 0.5924, 0.2339, 0.4747], ["Al", 0.7473, 0.968, 0.6798], ["Al", 0.0127, 0.2429, 0.2847], ["O", 0.1662, 0.0772, 0.2755], ["Al", 0.3125, 0.3541, 0.3771], ["O", 0.3021, 0.9522, 0.7645], ["Al", 0.4731, 0.3919, 0.2512], ["N", 0.9125, 0.4288, 0.5822], ["N", 0.6737, 0.3148, 0.7415], ["O", 0.0066, 0.1732, 0.3422], ["Al", 0.087, 0.2064, 0.5035], ["Al", 0.98, 0.0839, 0.7618], ["Al", 0.4457, 0.8413, 0.3911], ["Al", 0.172, 0.0963, 0.4195], ["O", 0.9629, 0.373, 0.3051], ["O", 0.7537, 0.1543, 0.5696], ["N", 0.7126, 0.6556, 0.6571], ["N", 0.5003, 0.3138, 0.4707], ["O", 0.4874, 0.1771, 0.812], ["N", 0.2417, 0.4536, 0.7771], ["O", 0.5497, 0.0058, 0.7682], ["Al", 0.2738, 0.6501, 0.3447], ["O", 0.8756, 0.042, 0.4178], ["Al", 0.1151, 0.2152, 0.6549], ["Al", 0.9631, 0.4621, 0.3611], ["Al", 0.0905, 0.4867, 0.2622], ["Al", 0.3127, 0.4737, 0.2757], ["Al", 0.4023, 0.5828, 0.4407], ["Al", 0.8307, 0.8174, 0.2696], ["N", 0.0103, 0.3031, 0.5154], ["O", 0.6898, 0.7146, 0.7653], ["Al", 0.2235, 0.0984, 0.5744], ["O", 0.2308, 0.793, 0.4762], ["Al", 0.8561, 0.8316, 0.7719], ["Al", 0.4182, 0.3063, 0.5287], ["N", 0.0322, 0.0163, 0.8944], ["Al", 0.4736, 0.2252, 0.3858], ["O", 0.5257, 0.0051, 0.5879], ["O", 0.9435, 0.0573, 0.5239], ["Al", 0.5389, 0.3187, 0.782], ["O", 0.0609, 0.4329, 0.6607], ["Al", 0.5183, 0.1726, 0.2708], ["N", 0.7935, 0.9225, 0.6175], ["Al", 0.0058, 0.5843, 0.5461], ["O", 0.3693, 0.6789, 0.4023], ["Al", 0.9912, 0.8792, 0.8572], ["Al", 0.1116, 0.8043, 0.6038], ["Al", 0.4324, 0.0205, 0.8089], ["N", 0.6201, 0.5122, 0.2843], ["O", 0.6803, 0.9323, 0.518], ["N", 0.3887, 0.8146, 0.325], ["N", 0.2335, 0.2381, 0.5393], ["Al", 0.58, 0.6242, 0.2493], ["Al", 0.0882, 0.9335, 0.3049], ["Al", 0.8711, 0.6685, 0.6832], ["O", 0.7555, 0.7437, 0.552], ["N", 0.8444, 0.7415, 0.8347], ["N", 0.8633, 0.5146, 0.6841], ["Al", 0.1051, 0.1378, 0.8468], ["Al", 0.6162, 0.1426, 0.7253], ["Al", 0.2955, 0.3738, 0.5843], ["O", 0.2587, 0.2492, 0.8415], ["Al", 0.6772, 0.8325, 0.5646], ["N", 0.7373, 0.1197, 0.6822], ["Al", 0.6083, 0.5148, 0.6097], ["Al", 0.4932, 0.2285, 0.6361], ["N", 0.9779, 0.7156, 0.5286], ["Al", 0.694, 0.429, 0.317], ["N", 0.4802, 0.1064, 0.6802], ["Al", 0.074, 0.3373, 0.772], ["Al", 0.2181, 0.497, 0.6393], ["O", 0.8584, 0.1627, 0.2587], ["Al", 0.7532, 0.3819, 0.5625], ["Al", 0.3567, 0.3905, 0.8112], ["N", 0.5598, 0.4573, 0.8229], ["Al", 0.5837, 0.4621, 0.4347], ["Al", 0.4121, 0.3964, 0.6936], ["O", 0.4682, 0.5563, 0.7102], ["Al", 0.9438, 0.6831, 0.8037], ["N", 0.403, 0.1813, 0.5787], ["O", 0.4307, 0.4965, 0.2221], ["Al", 0.8157, 0.028, 0.4793], ["O", 0.745, 0.123, 0.4656], ["Al", 0.3145, 0.1847, 0.2953], ["Al", 0.6937, 0.3937, 0.6805], ["Al", 0.1249, 0.8507, 0.5028], ["O", 0.483, 0.6583, 0.4935], ["Al", 0.9066, 0.3549, 0.4773], ["O", 0.6641, 0.2839, 0.6199], ["Al", 0.1314, 0.4391, 0.4095], ["O", 0.2114, 0.8974, 0.6561], ["Al", 0.824, 0.7871, 0.6155], ["Al", 0.9022, 0.1869, 0.3863], ["N", 0.1256, 0.5809, 0.3811], ["Al", 0.9423, 0.0564, 0.5934], ["N", 0.9529, 0.3446, 0.4102], ["N", 0.6819, 0.2945, 0.282], ["O", 0.3692, 0.9172, 0.858], ["N", 0.2583, 0.5034, 0.5696], ["O", 0.5239, 0.7332, 0.5911], ["O", 0.1202, 0.1955, 0.4412], ["O", 0.5921, 0.3906, 0.3724], ["N", 0.3153, 0.6416, 0.6719], ["Al", 0.3002, 0.5916, 0.8265], ["N", 0.8628, 0.5371, 0.3449], ["N", 0.0529, 0.5328, 0.4896], ["Al", 0.4327, 0.5949, 0.5513], ["O", 0.1811, 0.0286, 0.7182], ["Al", 0.6302, 0.0508, 0.524], ["N", 0.0963, 0.0705, 0.6222], ["O", 0.213, 0.4128, 0.3624], ["O", 0.1858, 0.8735, 0.3322], ["O", 0.0228, 0.7209, 0.4176], ["O", 0.7127, 0.748, 0.2257], ["Al", 0.9826, 0.5124, 0.6415], ["O", 0.6017, 0.6775, 0.8744], ["Al", 0.3443, 0.5892, 0.7332], ["O", 0.3697, 0.5133, 0.8598], ["N", 0.7564, 0.1311, 0.3477], ["Al", 0.9197, 0.2781, 0.5743], ["N", 0.0259, 0.9834, 0.7962], ["N", 0.6124, 0.9207, 0.2575], ["O", 0.0291, 0.5839, 0.2546], ["N", 0.4621, 0.4954, 0.404], ["Al", 0.9352, 0.0048, 0.3621], ["O", 0.4048, 0.3277, 0.7526], ["N", 0.4084, 0.7116, 0.7821], ["Al", 0.3195, 0.0023, 0.7008], ["Al", 0.8609, 0.6164, 0.406], ["Al", 0.5163, 0.5206, 0.3373], ["N", 0.9706, 0.7993, 0.638], ["Al", 0.402, 0.0318, 0.5606], ["N", 0.0596, 0.9729, 0.3721], ["H", 0.3827, 0.1927, 0.2032], ["H", 0.6474, 0.8975, 0.2271], ["H", 0.4822, 0.96, 0.2432], ["H", 0.3683, 0.9847, 0.2238], ["H", 0.0445, 0.029, 0.9317], ["H", 0.5622, 0.431, 0.8595], ["H", 0.4539, 0.5739, 0.8734], ["H", 0.6505, 0.759, 0.8893]]}, "structure_after_r2scan": {"lattice_angstrom": [[12.271, 0.0, 0.0], [-6.135, 10.627, 0.0], [0.0, 0.0, 26.56]], "sites_fractional": [["Mo", 0.2046, 0.6802, 0.058], ["Te", 0.8723, 0.351, 0.9901], ["Te", 0.871, 0.3494, 0.1266], ["Mo", 0.3721, 0.0131, 0.0579], ["Te", 0.037, 0.6803, 0.9902], ["Te", 0.0371, 0.6827, 0.125], ["Mo", 0.2037, 0.1781, 0.0559], ["Te", 0.8667, 0.8434, 0.9909], ["Te", 0.8734, 0.8495, 0.1248], ["Mo", 0.3651, 0.5126, 0.0579], ["Te", 0.0365, 0.1871, 0.9913], ["Te", 0.0378, 0.1807, 0.1242], ["Mo", 0.5389, 0.8522, 0.0577], ["Te", 0.2031, 0.5154, 0.9891], ["Te", 0.2032, 0.5166, 0.1275], ["Mo", 0.5384, 0.3493, 0.0571], ["Te", 0.21, 0.0131, 0.9893], ["Te", 0.2049, 0.0144, 0.1252], ["Mo", 0.7034, 0.6786, 0.059], ["Te", 0.3702, 0.3483, 0.9888], ["Te", 0.3666, 0.3442, 0.1225], ["Mo", 0.8688, 0.0138, 0.0569], ["Te", 0.5355, 0.6807, 0.9922], ["Te", 0.5348, 0.6821, 0.1241], ["Mo", 0.7087, 0.1817, 0.0573], ["Te", 0.3707, 0.8469, 0.9897], ["Te", 0.3711, 0.8472, 0.1257], ["Mo", 0.8676, 0.514, 0.0584], ["Te", 0.5396, 0.1813, 0.99], ["Te", 0.5417, 0.1817, 0.1239], ["Mo", 0.0398, 0.8497, 0.0569], ["Te", 0.7034, 0.5152, 0.9895], ["Te", 0.7011, 0.5128, 0.1272], ["Mo", 0.0388, 0.3538, 0.0589], ["Te", 0.7046, 0.0149, 0.9885], ["Te", 0.7065, 0.0157, 0.1257], ["Al", 0.5144, 0.85, 0.7557], ["O", 0.5873, 0.926, 0.4092], ["N", 0.748, 0.3316, 0.4982], ["Al", 0.6497, 0.124, 0.6243], ["Al", 0.6682, 0.6349, 0.8268], ["N", 0.4227, 0.998, 0.2509], ["O", 0.2011, 0.6375, 0.8564], ["N", 0.7421, 0.5916, 0.4511], ["O", 0.0869, 0.6515, 0.6054], ["N", 0.9692, 0.2058, 0.6235], ["Al", 0.9547, 0.6455, 0.2891], ["Al", 0.3403, 0.9586, 0.4591], ["N", 0.4628, 0.4635, 0.5675], ["Al", 0.0884, 0.9485, 0.6654], ["N", 0.3575, 0.3587, 0.307], ["N", 0.9304, 0.3303, 0.7471], ["Al", 0.1239, 0.8768, 0.3938], ["Al", 0.7883, 0.2429, 0.2943], ["O", 0.7206, 0.5125, 0.5667], ["N", 0.4098, 0.1273, 0.3266], ["Al", 0.4604, 0.7507, 0.649], ["N", 0.4801, 0.634, 0.3009], ["N", 0.213, 0.9388, 0.559], ["Al", 0.6172, 0.6852, 0.7066], ["Al", 0.9228, 0.2552, 0.6867], ["Al", 0.8483, 0.4161, 0.7539], ["Al", 0.4933, 0.7856, 0.2909], ["Al", 0.1474, 0.9431, 0.7785], ["N", 0.1958, 0.9762, 0.4521], ["Al", 0.1182, 0.6553, 0.442], ["O", 0.0429, 0.2036, 0.7164], ["N", 0.9526, 0.786, 0.2792], ["N", 0.5867, 0.8279, 0.6962], ["O", 0.2403, 0.5723, 0.2844], ["Al", 0.1465, 0.4656, 0.5157], ["O", 0.0165, 0.1959, 0.8118], ["Al", 0.3498, 0.9488, 0.3222], ["O", 0.235, 0.4747, 0.4605], ["O", 0.5774, 0.1791, 0.411], ["O", 0.3145, 0.215, 0.3932], ["O", 0.132, 0.3612, 0.2507], ["Al", 0.2213, 0.7842, 0.8491], ["O", 0.3661, 0.9329, 0.3974], ["Al", 0.7989, 0.6427, 0.5175], ["N", 0.4219, 0.232, 0.2352], ["N", 0.0943, 0.8146, 0.8289], ["Al", 0.6511, 0.0862, 0.4048], ["N", 0.4816, 0.0568, 0.499], ["O", 0.8913, 0.5287, 0.799], ["N", 0.8241, 0.9243, 0.3128], ["O", 0.8417, 0.958, 0.7326], ["N", 0.541, 0.3885, 0.6596], ["N", 0.2635, 0.3613, 0.6535], ["O", 0.9272, 0.7512, 0.7415], ["Al", 0.7492, 0.0139, 0.2966], ["Al", 0.5877, 0.2336, 0.4747], ["Al", 0.7434, 0.9679, 0.6807], ["Al", 0.0082, 0.2399, 0.2845], ["O", 0.159, 0.0752, 0.2751], ["Al", 0.3101, 0.3523, 0.3762], ["O", 0.2977, 0.9515, 0.765], ["Al", 0.4701, 0.3908, 0.2509], ["N", 0.9082, 0.4275, 0.5824], ["N", 0.6698, 0.3141, 0.7415], ["O", 0.0014, 0.1706, 0.3425], ["Al", 0.0835, 0.2052, 0.5039], ["Al", 0.9771, 0.0835, 0.7625], ["Al", 0.4386, 0.8399, 0.3901], ["Al", 0.1697, 0.0961, 0.4198], ["O", 0.9595, 0.3699, 0.305], ["O", 0.75, 0.1526, 0.5699], ["N", 0.7085, 0.6541, 0.6574], ["N", 0.4988, 0.3163, 0.4724], ["O", 0.4837, 0.1755, 0.8116], ["N", 0.2386, 0.4521, 0.7768], ["O", 0.5457, 0.0044, 0.7686], ["Al", 0.2684, 0.6477, 0.344], ["O", 0.871, 0.04, 0.4182], ["Al", 0.1116, 0.2148, 0.6557], ["Al", 0.9586, 0.4596, 0.3607], ["Al", 0.0865, 0.4832, 0.2614], ["Al", 0.3089, 0.4715, 0.2743], ["Al", 0.3987, 0.5821, 0.44], ["Al", 0.826, 0.8154, 0.2698], ["N", 0.0068, 0.3023, 0.5157], ["O", 0.6884, 0.7144, 0.7655], ["Al", 0.2191, 0.0971, 0.575], ["O", 0.2273, 0.7918, 0.4764], ["Al", 0.8542, 0.8316, 0.7732], ["Al", 0.4153, 0.3066, 0.5297], ["N", 0.0353, 0.016, 0.8952], ["Al", 0.47, 0.2226, 0.3835], ["O", 0.5214, 0.0034, 0.5882], ["O", 0.9392, 0.0563, 0.5246], ["Al", 0.5349, 0.3174, 0.7821], ["O", 0.0572, 0.4323, 0.6605], ["Al", 0.5143, 0.1702, 0.2692], ["N", 0.7887, 0.9211, 0.618], ["Al", 0.0009, 0.5834, 0.5463], ["O", 0.3651, 0.6775, 0.4014], ["Al", 0.989, 0.878, 0.8582], ["Al", 0.107, 0.8042, 0.6039], ["Al", 0.4283, 0.0188, 0.8096], ["N", 0.6165, 0.5114, 0.2843], ["O", 0.6762, 0.9314, 0.5179], ["N", 0.3822, 0.8125, 0.3242], ["N", 0.23, 0.2376, 0.54], ["Al", 0.5758, 0.6232, 0.2479], ["Al", 0.0826, 0.9316, 0.3049], ["Al", 0.8676, 0.6678, 0.6839], ["O", 0.7507, 0.7425, 0.5522], ["N", 0.8419, 0.7412, 0.8354], ["N", 0.8594, 0.5135, 0.6845], ["Al", 0.1027, 0.1366, 0.8474], ["Al", 0.6116, 0.1418, 0.726], ["Al", 0.2914, 0.3737, 0.5848], ["O", 0.2561, 0.247, 0.8406], ["Al", 0.6731, 0.8321, 0.5645], ["N", 0.7331, 0.1195, 0.6825], ["Al", 0.6045, 0.5144, 0.6097], ["Al", 0.4892, 0.2273, 0.6365], ["N", 0.974, 0.7156, 0.5287], ["Al", 0.6897, 0.4274, 0.317], ["N", 0.4757, 0.1054, 0.6807], ["Al", 0.07, 0.3352, 0.7724], ["Al", 0.2143, 0.497, 0.6396], ["O", 0.8537, 0.1591, 0.2592], ["Al", 0.7488, 0.3809, 0.5624], ["Al", 0.3534, 0.3898, 0.8114], ["N", 0.5567, 0.4574, 0.8224], ["Al", 0.5796, 0.4614, 0.4344], ["Al", 0.4085, 0.3959, 0.6939], ["O", 0.4656, 0.5556, 0.7109], ["Al", 0.9401, 0.6819, 0.8046], ["N", 0.3987, 0.1796, 0.579], ["O", 0.427, 0.4943, 0.2219], ["Al", 0.8117, 0.0274, 0.4795], ["O", 0.7393, 0.1204, 0.4654], ["Al", 0.3091, 0.1821, 0.2929], ["Al", 0.6899, 0.3931, 0.6807], ["Al", 0.1214, 0.8498, 0.5027], ["O", 0.4789, 0.6565, 0.4932], ["Al", 0.904, 0.355, 0.4774], ["O", 0.6594, 0.2823, 0.6198], ["Al", 0.1283, 0.437, 0.4091], ["O", 0.2059, 0.8965, 0.6567], ["Al", 0.8188, 0.7854, 0.6158], ["Al", 0.8975, 0.185, 0.3863], ["N", 0.121, 0.5786, 0.3811], ["Al", 0.938, 0.0554, 0.594], ["N", 0.9498, 0.3433, 0.4103], ["N", 0.6775, 0.2923, 0.2823], ["O", 0.3649, 0.9147, 0.8582], ["N", 0.2547, 0.5032, 0.5697], ["O", 0.5201, 0.7325, 0.5911], ["O", 0.1163, 0.1936, 0.4418], ["O", 0.5888, 0.3879, 0.3728], ["N", 0.3126, 0.6409, 0.6723], ["Al", 0.2955, 0.5893, 0.8269], ["N", 0.8589, 0.5354, 0.345], ["N", 0.0486, 0.5319, 0.4898], ["Al", 0.4289, 0.594, 0.5512], ["O", 0.1764, 0.0275, 0.7188], ["Al", 0.6264, 0.0504, 0.5242], ["N", 0.0919, 0.0693, 0.6228], ["O", 0.2089, 0.4092, 0.3626], ["O", 0.1809, 0.8719, 0.3312], ["O", 0.0207, 0.7213, 0.4174], ["O", 0.709, 0.7481, 0.2258], ["Al", 0.9789, 0.5119, 0.6418], ["O", 0.5957, 0.679, 0.8725], ["Al", 0.3409, 0.5879, 0.7336], ["O", 0.3651, 0.5108, 0.8599], ["N", 0.7521, 0.1305, 0.3479], ["Al", 0.9158, 0.2769, 0.5746], ["N", 0.0214, 0.9818, 0.7968], ["N", 0.6082, 0.9212, 0.2583], ["O", 0.0256, 0.5811, 0.2548], ["N", 0.4589, 0.4951, 0.4032], ["Al", 0.9326, 0.0032, 0.3627], ["O", 0.4014, 0.3262, 0.7524], ["N", 0.4036, 0.7097, 0.7824], ["Al", 0.3145, 0.0014, 0.7015], ["Al", 0.8583, 0.6184, 0.4052], ["Al", 0.5123, 0.5211, 0.3362], ["N", 0.9658, 0.7982, 0.638], ["Al", 0.3975, 0.0298, 0.5612], ["N", 0.0582, 0.9727, 0.3725], ["H", 0.3855, 0.1974, 0.2009], ["H", 0.6447, 0.9008, 0.2276], ["H", 0.4732, 0.9557, 0.2407], ["H", 0.361, 0.9841, 0.2226], ["H", 0.0521, 0.03, 0.9322], ["H", 0.5604, 0.4321, 0.859], ["H", 0.4489, 0.5707, 0.874], ["H", 0.6438, 0.7549, 0.8914]]}, "definitions": "The barrier for holes is the channel's valence edge less the insulator's, and that for electrons is the insulator's conduction edge less the channel's. By our own rule, the glass's valence edge passes over one filled level for every 20 anions, which in oxides usually puts it 0.2 to 0.7 eV under the highest, and with nitrogen can put it further. Its conduction edge passes over up to as many empty levels that are spread over fewer than ten atoms.", "run_times": ["r²SCAN and HSE06 on the channel in our DFT code, 2 runs (3 to 12 atoms): 17 to 235 s each on 16 vCPUs (AMD EPYC, Intel Xeon).", "melt, quench and vibrations of the glass with PET-MAD, 6 runs (132 atoms): 2,852 to 2,933 s each on 4 vCPUs (AMD EPYC).", "r²SCAN relaxation of the glass in our DFT code, 6 runs (132 atoms): 133 to 817 s each on 16 vCPUs (AMD EPYC, Intel Xeon).", "levels of the glass in our DFT code, once with HSE06 and twice with dielectric-dependent PBE0, 6 runs (132 atoms): 118 to 254 s each on 16 vCPUs (AMD EPYC, Intel Xeon).", "melt and quench of the film with PET-MAD, 16 runs (196 atoms): 1,277 to 6,641 s each on 4 vCPUs (AMD EPYC, Intel Xeon).", "relaxation of the sheet on the film with PET-MAD and D3, 16 runs (232 atoms): 444 to 1,303 s each on 4 vCPUs (AMD EPYC).", "r²SCAN+rVV10 relaxation of the stack in our DFT code, 16 runs (232 atoms): 84 to 193 s each on 16 vCPUs (AMD EPYC, Intel Xeon)."]}